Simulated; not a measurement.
{"formula": "YTi3Fe8", "space_group": "R3m", "property": "magnetocrystalline anisotropy and orbital moments", "method": {"name": "r²SCAN with spin–orbit coupling, in the projected form, by second variation, summed by tetrahedra, without the spins' canting", "program": "dft", "known_error": "On 20 ferromagnetic metals in our tests, given their measured structures and orders, it had the measured easy direction for 16 and the anisotropy constant within a factor of two for 10, but another order can reverse its sign. r²SCAN has no unique form for spins that can tilt. On 60 random magnets with small cells, in the DFT code but with smearing, older PAW data and coarser k-meshes, the spin–orbit part in its multicollinear form, which we trust less, differed from the projected form's by a median of 21%, and had the other sign for 6."}, "notes": ["The anisotropy is for 0 K, and includes the dipolar energy. We haven't tested the orbital moments against measurements.", "The remaining notes are on the crystal's structure and ground state.", "r²SCAN puts the magnetic metals Cr, Fe and Co too low in energy beside many of their compounds, so one that has been made can seem unstable, most of all where that element is among its competing phases.", "r²SCAN can give a metal moments that are too large, or that the real one lacks, and can choose the wrong order."], "caution": "Some of these results are doubtful; see the notes after them.", "structure": {"cell": {"a": 4.93, "c": 24.215}, "sites": [["Y", "3a", 0, 0, 0], ["Ti", "3a", 0, 0, 0.1273], ["Ti", "3a", 0, 0, 0.4995], ["Ti", "3a", 0, 0, 0.621], ["Fe", "3a", 0, 0, 0.3121], ["Fe", "3a", 0, 0, 0.8128], ["Fe", "9b", 0.1657, 0.8343, 0.3986], ["Fe", "9b", 0.1678, 0.8322, 0.8934]], "relaxed_in": "r²SCAN", "starting_structure": "a guess, made by putting other elements into a known structure and scaling its cell"}, "values": {"anisotropy_constant_MJ_per_m3": -0.0019, "anisotropy_energy_meV_per_magnetic_atom": -0.0002, "easy_plane_at_right_angles_to": "c", "direction_is_clear_of_the_k_point_error": false, "spin_magnetisation_T": 0.94, "orbital_moments_μB": {"spins along c": {"Y": -0.004, "Ti1": -0.021, "Ti2": -0.018, "Ti3": -0.022, "Fe1": 0.04, "Fe2": 0.036, "Fe3": 0.044, "Fe4": 0.042}, "spins along a": {"Y": -0.005, "Ti1": -0.021, "Ti2": -0.018, "Ti3": -0.023, "Fe1": 0.045, "Fe2": 0.042, "Fe3": 0.041, "Fe4": 0.041}}}, "ground_state": {"method": "r²SCAN", "program": "dft", "energy_above_hull_meV_per_atom": 29, "magnetic_order": "ferrimagnetic"}, "notes_on_the_results": {"notes": ["In the calculated order, spins are parallel out to 2.53 Å, and opposed in all of the Fe4–Ti1 pairs at 2.79 Å and in all of the Fe4–Ti3 pairs at 2.87 Å. That leaves out the Ti atoms with smaller moments. An element's sites are numbered as they come in the structure. The real crystal's pattern can be another.", "Spin–orbit coupling is added to the collinear state by second variation. In r²SCAN the spin moments within atomic spheres are Y −0.39, Ti1 −1.23, Ti2 −1.14, Ti3 −1.40, Fe1 2.59, Fe2 2.55, Fe3 2.57, Fe4 2.57 μB. The magnetic atoms are taken to be those of Ti1, Ti3, Fe1, Fe2, Fe3 and Fe4.", "The spins come out lying in the plane at right angles to c. Along c they cost 0.0002 meV per magnetic atom more, so K = −0.0019 MJ/m³, to within about 0.0260 from the k-points and how they are summed. K is too near its error, so which direction is easier isn't settled.", "In meV per magnetic atom, the energy along a less that along c is made of −0.0010 from spin–orbit coupling in second variation with smearing, +0.0006 from removing the smearing and +0.0002 from the dipolar fields between the atoms (without a sample's shape). Half the change in each element's spin–orbit energy is Y −0.0018, Ti −0.0005, Fe +0.0012. That splits what two elements cause together equally between them, and would add up to the first part if second order were exact. The shares leave out what removing the smearing adds, so they are at best a rough guide to which element causes the anisotropy.", "Orbital moments are means over a site's atoms, projected on orthogonalised (Löwdin) atomic orbitals, in second variation, and positive where parallel to the atom's spin.", "The anisotropy field 2|K|/M would be 0.0050 T, but no field, magnetic hardness or energy product is given as a value, since K's sign isn't settled.", "The dipolar part is summed over the spin density of the run without spin–orbit coupling. It leaves out each atom's field on itself, taking an atom to be all the points that lie nearest to it.", "In its projected form, r²SCAN sees the spin density only along the direction that is being tested, so a tilt of the spins away from that direction has no exchange field. Symmetry lets the spins cant when they lie along some of these directions. The projected form leaves out the energy of that canting, which can exceed the whole anisotropy, and reverse its sign.", "The finest k-mesh has 2,048 points. The directions' energies are summed on it by tetrahedra, which have no smearing but converge more slowly with the k-mesh. The density, the spin and orbital moments and the elements' shares have a Gaussian smearing of 0.1 eV. The PAW data and the cutoff, of 561 eV, are the defaults of the DFT code."]}, "run_times": {"this_property": ["r²SCAN single point (12 atoms, 256 k-points, spin-polarised): 62 s on 4 vCPUs (Intel Xeon).", "NumPy and SciPy, dipolar sum over the spin density: 10 s on 4 vCPUs (Intel Xeon).", "r²SCAN single point with force-theorem magnetic anisotropy, continued from the converged state (12 atoms, 256 k-points, 2,048-point k-mesh for the non-self-consistent bands, spin-polarised): 10 min on 4 vCPUs (Intel Xeon).", "Together these used 45 vCPU-minutes."]}}